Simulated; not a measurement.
{"formula": "K3Zn2MnF9", "space_group": "P4/mmm", "property": "relaxed structure and formation energy", "method": {"name": "r²SCAN+U (U = 1.7 eV on Mn)", "program": "dft", "known_error": "On oxides and halides with a U in our tests, it missed measured formation enthalpies by 0.03 eV per atom and volumes by 1% on average. Its competing phases and elements may have used any of our builds. Put on one zero, their energies agreed within 0.13 meV per atom in nine of ten, but about one magnetic run in fifty ended in another state."}, "notes": ["A learned potential took the relaxation's first steps, and DFT finished it. No distortion of lower symmetry was looked for, except any that an order of spins or orbitals brings, so the crystal may be unstable against one.", "The hull is built from a list of measured and predicted phases of these elements, in the same method. Most of those were relaxed by a learned potential and then loosely by DFT, which in a few left the potential's cell as it was.", "The energies of the metals with a U, and of O₂, F₂ and Cl₂, each have a shift that is fitted to measured formation enthalpies.", "In our tests on fluorides of Cr and Co, the method favoured the metal's higher valence by about 0.2 eV per metal atom, which bears on the energy above the hull.", "A label such as K1 counts that element's sites, in the structure's order.", "The formation energy is relative to bcc K, hcp Zn, Mn's fitted energy and F₂'s fitted energy.", "Its gap is called direct or indirect in the zone of the magnetic cell, which is twice as large as the crystal's primitive cell and folds its bands.", "In our tests on five chlorides and bromides, the gap in r²SCAN with a U was up to 1.5 eV too narrow. We have tested no fluoride, whose gap may be several eV too narrow.", "r²SCAN+U can choose the wrong magnetic order, or give one to a crystal that really has none."], "values": {"formation_energy_eV_per_atom": -2.908, "energy_above_hull_meV_per_atom": 3, "band_gap_eV": 3.16, "gap_is_direct": false, "least_direct_gap_eV": 3.28, "density_g_per_cm3": 3.81, "volume_Å3_per_atom": 13.77, "magnetic_order": "antiferromagnetic", "kind_of_order_is_decided_in_this_method": true, "net_moment_μB_per_formula_unit": 0.0, "dimensions_of_bonding": 3, "is_polar": false, "nearest_neighbours_Å": {"Zn–F": 1.99, "Mn–F": 2.05, "K–F": 2.86}, "neighbours": {"K1": "12 F (8 at 2.87 and 4 at 2.90 Å) [KF₁₂ cuboctahedron]", "K2": "12 F (4 at 2.86, 4 at 2.90 and 4 at 2.96 Å) [KF₁₂ cuboctahedron]", "Zn": "6 F (1 at 1.99, 1 at 2.00 and 4 at 2.05 Å) [ZnF₆ octahedron]", "Mn": "6 F (4 at 2.05 and 2 at 2.14 Å) [MnF₆ octahedron]", "F1 and F4": "2 Zn at 2.00 to 2.05 Å (180° apart) and 4 K at 2.86 to 2.90 Å", "F2": "2 Mn at 2.05 Å (180° apart) and 4 K at 2.96 Å", "F3": "1 Zn at 1.99 Å, 1 Mn at 2.14 Å (Zn–F–Mn 180°) and 4 K at 2.90 Å"}, "shortest_distances_of_other_pairs_Å": {"K–Zn": 3.52, "K–Mn": 3.6, "K–K": 3.99}, "lowest_mixture_of_other_formulas": [{"formula": "KZnF3", "space_group": "Pm-3m", "share_of_atoms": 0.667, "formation_energy_eV_per_atom": -2.848, "structure_is_from": "the Materials Project"}, {"formula": "KMnF3", "space_group": "Pm-3m", "share_of_atoms": 0.333, "formation_energy_eV_per_atom": -3.035, "structure_is_from": "the Materials Project"}], "energy_above_that_mixture_meV_per_atom": 3}, "structure": {"cell": {"a": 4.103, "c": 12.265}, "sites": [["K", "1a", 0, 0, 0], ["K", "2g", 0, 0, 0.3257], ["Zn", "2h", 0.5, 0.5, 0.1633], ["Mn", "1d", 0.5, 0.5, 0.5], ["F", "1c", 0.5, 0.5, 0], ["F", "2e", 0, 0.5, 0.5], ["F", "2h", 0.5, 0.5, 0.3258], ["F", "4i", 0, 0.5, 0.1633]], "relaxed_in": "r²SCAN+U (U = 1.7 eV on Mn)", "before_relaxation": {"source": "a calculated one, made by putting other elements into a structure from the Materials Project or the Crystallography Open Database and relaxing it with the learned potential PET-OMat", "space_group": "P4/mmm", "cell": {"a": 4.176, "c": 12.533}, "sites": [["K", "1a", 0, 0, 0], ["K", "2g", 0, 0, 0.3258], ["Zn", "2h", 0.5, 0.5, 0.1638], ["Mn", "1d", 0.5, 0.5, 0.5], ["F", "1c", 0.5, 0.5, 0], ["F", "2e", 0, 0.5, 0.5], ["F", "2h", 0.5, 0.5, 0.3268], ["F", "4i", 0, 0.5, 0.1639]]}}, "notes_on_the_results": {"notes": ["Through its 6 F, Zn shares corners with 5 Zn (Zn–F–Zn 180°) and 1 Mn. Through its 6 F, Mn shares corners with 2 Zn and 4 Mn (Mn–F–Mn 180°). That count leaves out K.", "Another structure of this formula, one from Alexandria in space group P-3m1, lies 2 meV per atom below the crystal, which counts as a tie, and has nearly the same volume.", "Occupations of the d shells' natural orbitals, out of 1 for each spin, with U = 1.7 eV on Mn: Mn, majority 1.00 × 3, 0.99 × 2 and minority 0.09, 0.07, 0.03 × 3."]}, "run_times": {"relaxation_and_ground_state": ["r²SCAN+U single point, 11 runs (spin-polarised): from 7 s (15 atoms, 36 k-points, light settings) to 34 s (15 atoms, 50 k-points) on 4 vCPUs, summing to 3.8 min.", "r²SCAN+U single point (30 atoms, 100 k-points, spin-polarised): 16 s on 16 vCPUs (Intel Xeon).", "r²SCAN+U relaxation (15 atoms, 50 k-points, spin-polarised, 5 steps): 9 s on 16 vCPUs (Intel Xeon).", "r²SCAN+U single point with band energies, 3 runs (30 atoms, 100 k-points, spin-polarised): from 21 s (bands at 15 k-points) to 47 s (bands at 40 k-points) on 16 vCPUs, summing to 91 s.", "Together these used 46 vCPU-minutes."]}}